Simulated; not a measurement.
{"formula": "RbGdTe4", "space_group": "P4/nbm", "property": "band gap and magnetic moments under pressure", "method": {"name": "r²SCAN+rVV10, from cells of slightly less and more volume with the shape and atoms relaxed, at 0 K", "program": "dft", "known_error": "In our tests of r²SCAN on nine mostly stiff crystals without moments, the gap's dE/d ln V was on average 1.0 eV from the measured one and its dE/dP 7 meV per GPa, though a soft crystal's error per GPa can be many times that, and those tests say nothing of a magnet's slopes."}, "notes": ["The slopes leave out spin–orbit coupling, which can change them.", "The remaining notes are on the crystal's structure and ground state.", "r²SCAN+rVV10 can choose the wrong magnetic order, or give one to a crystal that really has none."], "caution": "Some of these results are doubtful; see the notes after them.", "values": {"gap_slope_with_pressure_meV_per_GPa": -21.7, "gap_slope_with_log_volume_eV": 0.62, "least_direct_gap_slope_with_log_volume_eV": 1.28, "log_moment_slope_with_log_volume": 0.01, "hydrostatic_bulk_modulus_GPa": 28.5}, "structure": {"origin_choice": 2, "cell": {"a": 6.871, "c": 8.988}, "sites": [["Rb", "2a", 0.25, 0.25, 0], ["Gd", "2b", 0.25, 0.25, 0.5], ["Te", "8m", 0.1061, 0.8939, 0.2949]], "relaxed_in": "r²SCAN+rVV10", "starting_structure": "a measured one from the Crystallography Open Database"}, "ground_state": {"method": "r²SCAN+rVV10", "program": "dft", "energy_above_hull_meV_per_atom": 0, "band_gap_eV": 0.48, "band_gap_with_spin_orbit_eV": 0.43, "magnetic_order": "antiferromagnetic"}, "notes_on_the_results": {"notes": ["With 2% less and more volume (steps of 0.02 in ln V), and the shape and atoms relaxed, in the same magnetic order, the pressure changes by +0.60 and −0.54 GPa, which is a bulk modulus of 28.5 GPa. Each 1% of volume changes a by 0.21% and c by 0.57%.", "The r²SCAN+rVV10 gap changes by −12 meV when squeezed and by +13 meV when stretched, so dE/d ln V is 0.62 eV and dE/dP is −21.7 meV per GPa.", "The least direct gap changes by −25 meV when squeezed and by +26 meV when stretched, so its dE/d ln V is 1.28 eV and its dE/dP is −44.8 meV per GPa.", "The integral of the spin density's size, which is 1.22 μB per atom, changes by −0.02% when squeezed and by +0.01% when stretched, so d ln m/d ln V is 0.01.", "A slope of under 1 eV in the volume is within the method's error, so even its sign is unsure.", "The remaining notes are on the crystal's structure and ground state.", "In r²SCAN+rVV10, a gap as narrow as this crystal's is often half the real one, or less."]}, "run_times": {"this_property": ["r²SCAN+rVV10 relaxation in a fixed cell, 6 runs (24 atoms, 72 k-points, spin-polarised): from 35 s (1 step) to 64 s (3 steps) on 16 vCPUs (AMD EPYC), summing to 5.2 min.", "r²SCAN+rVV10 single point with band energies, 3 runs (24 atoms, 72 k-points, bands at 38 k-points, spin-polarised): 55 to 64 s each on 16 vCPUs (AMD EPYC), summing to 3.0 min.", "Together these used 2.2 vCPU-hours."]}}